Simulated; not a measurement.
{"formula": "Mg2Ga2Te5", "space_group": "P-3m1", "property": "lattice thermal conductivity", "of": {"temperature_K": 300}, "method": {"name": "the phonons' Boltzmann equation with three-phonon, four-phonon and isotope scattering, and wave-like tunnelling between branches, on forces from r²SCAN+rVV10", "program": "The DFT code, phono3py 4.13 and FourPhonon 1.3, with our own scripts for the force constants", "known_error": "In our test of r²SCAN+rVV10 near 300 K on 14 crystals of layers or chains, and none of molecules, it was typically a factor of 1.4 from the measured value, and mostly too high."}, "notes": ["The crystal is taken as perfectly ordered, and any mixing of its elements on one kind of site, as in a solid solution, would usually lower the conductivity, and greatly if their masses differ widely.", "The conductivity is a mean over directions, for the perfect lattice as it is at 0 K, whether or not that survives to this temperature.", "The force constants were fitted to the forces in 100 randomly displaced supercells, with Born charges found by perturbation theory with r²SCAN.", "Across weak bonds the value is the least sure: in three layered crystals, other random supercells moved it by 11 to 24%, and the ratio of the best direction to the worst by up to 37%.", "The strongest bonds set the cubic forces' share, which says little of a loosely held atom.", "The carriers' medians are weighted by the heat that each mode carries, and that of the free path needn't be the product of the other two. These medians follow whichever modes still carry the heat, so more scattering can raise them.", "The carriers' speed along a direction is only its part that way, and the figures that name no direction are of the mean.", "Branches are counted from the lowest at each wavevector.", "The phonons' mesh has 867 wavevectors, and a listed mode's share of the heat is that of all its equivalent wavevectors together. The modes nearest Γ also stand for the longer waves that the mesh misses, so their shares, and those of the lowest frequencies, depend on the mesh.", "Tunnelling between branches is in the conductivity, and is left out of the shares of the heat and of the medians.", "An element's sites are numbered in the order in which the structure lists them.", "Wavevectors q are in the reciprocal axes of the conventional cell.", "The values leave out spin–orbit coupling.", "The remaining notes are on the crystal's structure and ground state.", "The ground state's two gaps alone don't show whether spin–orbit coupling has inverted the bands.", "With spin–orbit coupling a gap in r²SCAN+rVV10 is usually too narrow, unless the bands are inverted, so it needn't be nearer the real one than the gap without."], "caution": "The crystal's structure or ground state is in some doubt; see the notes after the results.", "values": {"conductivity_W_per_m_K": 2.8, "conductivity_by_axis_W_per_m_K": {"a": 3.9, "b": 3.9, "c": 0.8}, "isotopically_pure_conductivity_W_per_m_K": 2.9, "conductivity_in_100_nm_grains_W_per_m_K": 2.0, "conductivity_by_axis_within_one_100_nm_grain_W_per_m_K": {"a": 2.7, "b": 2.7, "c": 0.42}, "frequency_below_which_heat_is_carried_in_100_nm_grains_cm-1": {"50%": 52, "90%": 81}, "percent_of_heat_by_the_lowest_three_branches_in_100_nm_grains": 38, "lattice_thermal_diffusivity_mm2_per_s": 2.1, "isochoric_heat_capacity_MJ_per_m3_K": 1.34, "heat_carriers": {"median_free_path_nm": 21, "median_speed_km_per_s": 1.7, "median_lifetime_ps": 13, "percent_of_heat_capacity_that_carries_half_the_heat": 2.2}, "heat_carriers_along_the_best_direction": {"median_speed_km_per_s": 1.4, "median_lifetime_ps": 12, "percent_of_heat_capacity_that_carries_half_the_heat": 1.7}, "heat_carriers_along_the_worst_direction": {"median_speed_km_per_s": 1.3, "median_lifetime_ps": 78, "percent_of_heat_capacity_that_carries_half_the_heat": 0.08}, "frequency_below_which_heat_is_carried_cm-1": {"50%": 42, "90%": 76}, "percent_of_heat_by_frequency_cm-1": {"0 to 10": 3, "10 to 20": 16, "20 to 30": 18, "30 to 40": 9, "40 to 50": 12, "50 to 60": 12, "60 to 70": 14, "70 to 80": 7, "80 to 90": 3, "over 90": 4}, "percent_of_heat_by_branch": {"1": 16, "2": 18, "3": 17, "4": 9, "5": 7, "6": 8, "7 to 27": 25}, "modes_that_carry_the_most_heat": [{"branch": 3, "at": "q = (1/17, 0, 0)", "equivalent_wavevectors": 6, "frequency_cm-1": 20, "speed_km_per_s": 3.6, "lifetime_ps": 81, "percent_of_heat": 6.8}, {"branch": 2, "at": "q = (1/17, 0, 0)", "equivalent_wavevectors": 6, "frequency_cm-1": 10, "speed_km_per_s": 1.9, "lifetime_ps": 190, "percent_of_heat": 4.3}, {"branch": 1, "at": "q = (1/17, 0, 0)", "equivalent_wavevectors": 6, "frequency_cm-1": 9, "speed_km_per_s": 1.8, "lifetime_ps": 140, "percent_of_heat": 3.0}, {"branch": 3, "at": "q = (1/17, 0, 1/3)", "equivalent_wavevectors": 6, "frequency_cm-1": 23, "speed_km_per_s": 2.5, "lifetime_ps": 52, "percent_of_heat": 2.2}, {"branch": 3, "at": "q = (0, 1/17, 1/3)", "equivalent_wavevectors": 6, "frequency_cm-1": 23, "speed_km_per_s": 2.5, "lifetime_ps": 49, "percent_of_heat": 2.2}, {"branch": 2, "at": "q = (1/17, 1/17, 1/3)", "equivalent_wavevectors": 12, "frequency_cm-1": 22, "speed_km_per_s": 1.8, "lifetime_ps": 48, "percent_of_heat": 1.6}, {"branch": 2, "at": "q = (1/17, 1/17, 0)", "equivalent_wavevectors": 6, "frequency_cm-1": 19, "speed_km_per_s": 2.1, "lifetime_ps": 71, "percent_of_heat": 1.6}, {"branch": 2, "at": "q = (0, 1/17, 1/3)", "equivalent_wavevectors": 6, "frequency_cm-1": 17, "speed_km_per_s": 1.7, "lifetime_ps": 86, "percent_of_heat": 1.6}], "heat_capacity_weighted_anharmonic_linewidth_percent_of_frequency": 2.7, "cubic_forces_at_classical_thermal_displacements_percent_of_harmonic": 22, "four_phonon_percent_of_heat_carrying_phonons_scattering": 14, "tunnelling_percent_of_conductivity": 3}, "structure": {"cell": {"a": 4.216, "c": 17.342}, "sites": [["Mg", "2d", "1/3", "2/3", 0.1], ["Ga", "2d", "1/3", "2/3", 0.6683], ["Te", "1a", 0, 0, 0], ["Te", "2d", "1/3", "2/3", 0.3998], ["Te", "2d", "1/3", "2/3", 0.814]], "relaxed_in": "r²SCAN+rVV10", "starting_structure": "a calculated one, made by putting other elements into a structure from the Materials Project or the Crystallography Open Database and relaxing it with the learned potential PET-OMat"}, "ground_state": {"method": "r²SCAN+rVV10", "program": "dft", "energy_above_hull_meV_per_atom": 26, "magnetic_order": "none"}, "notes_on_the_results": {"notes": ["The conductivity would be 18% higher without four-phonon scattering, and 4% lower in the relaxation-time approximation.", "Our own correction for the longest sound waves, which phono3py's mesh samples poorly, gives 10% of the conductivity.", "The grains' walls are taken to scatter every phonon. The conductivity in grains includes 0.10 W/(m K) of tunnelling, which was calculated again with the walls' scattering added to the modes' widths. The values by axis within one grain include tunnelling.", "Tunnelling isn't calculated again for the mean values without four-phonon scattering and with one isotope of each element, but is held at 0.10 W/(m K).", "By the fitted force constants, the lowest optical mode at Γ is 27 cm⁻¹, moving the atoms mostly perpendicular to c, with 67% of its kinetic energy on Te (57% on Te2) and 33% on Ga; and the lowest mode of the waves that double the cell, at A, is 13 cm⁻¹, moving the atoms mostly perpendicular to c, with 80% of its kinetic energy on Te (39% on Te3 and 22% on Te2) and 12% on Ga. Under 40 cm⁻¹ the fit can be off by tens of cm⁻¹, and can hide a weak instability. A mode can be low because its atoms are heavy, so these shares needn't show which atom is held most loosely.", "A separate calculation of its harmonic spectrum, by frozen waves, found no imaginary mode at its own wavevectors.", "The remaining notes are on the crystal's structure and ground state.", "In r²SCAN+rVV10, a gap as narrow as this crystal's is often half the real one, or less."]}, "run_times": {"this_property": ["Drawing of randomly displaced supercells: 2 s on 4 vCPUs (AMD EPYC).", "r²SCAN+rVV10 single point, 104 runs: from 16 s (36 atoms, 18 k-points) to 80 s (45 atoms, 24 k-points) on 16 vCPUs, summing to 52 min.", "r²SCAN DFPT permittivity and Born charges with their ground state (9 atoms, 225 k-points, further k-points of its own for the field's response): 2.6 min on 4 vCPUs (Intel Xeon Platinum 8488C).", "phono3py and FourPhonon, phonon Boltzmann transport with three-phonon scattering and randomly sampled four-phonon processes, after a fit of force constants to given forces (9 atoms, 867 three-phonon q-points): 2.7 min on 16 vCPUs (AMD EPYC).", "Together these used 15 vCPU-hours."]}}